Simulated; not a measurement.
{"formula": "HfZr2In", "space_group": "P4/mmm", "property": "plasma frequency and Fermi velocity", "method": {"name": "r²SCAN", "program": "The DFT code and BoltzTraP2 26.3.1", "known_error": "In our tests on 28 metals, its plasma frequencies missed the measured ones by 13% in the median and were mostly too high, most of all in the magnets Fe and FeSn, at 1.7 and 2.6 times the measured."}, "notes": ["BoltzTraP2 interpolated the bands from 216 irreducible k-points. The sums over the Fermi surface are at 300 K, without spin–orbit coupling. The plasma frequency is Drude's, unscreened. All electrons are taken to have one mean free path λ, which isn't calculated. Correlations that make electrons heavier are left out."], "caution": "The crystal's structure or ground state is in some doubt; see the notes after the results.", "values": {"plasma_frequency_eV": 4.45, "rms_fermi_velocity_1e5_m_per_s": 4.45, "resistivity_times_mean_free_path_1e-16_ohm_m2": 12.1, "lowest_plasma_frequency_eV": 4.32, "highest_plasma_frequency_eV": 4.52, "resistivity_times_mean_free_path_along_best_axis_1e-16_ohm_m2": 11.0, "resistivity_times_mean_free_path_along_worst_axis_1e-16_ohm_m2": 14.8}, "structure": {"cell": {"a": 3.163, "c": 9.075}, "sites": [["Hf", "1a", 0, 0, 0], ["Zr", "2h", 0.5, 0.5, 0.2483], ["In", "1b", 0, 0, 0.5]], "relaxed_in": "r²SCAN", "starting_structure": "a calculated one from the Alexandria database"}, "ground_state": {"method": "r²SCAN", "program": "dft", "energy_above_hull_meV_per_atom": 50, "magnetic_order": "none"}, "notes_on_the_results": {"notes": ["The plasma frequency is 4.52 eV in the ab plane and 4.32 along c, with a root mean square of 4.45. On their own k-mesh, these sums have 0.87 states per eV and atom at the Fermi level.", "The resistivity times λ is 11.0 × 10⁻¹⁶ Ω m² in the ab plane and 14.8 along c, with a harmonic mean of 12.1.", "The remaining notes are on the crystal's structure and ground state.", "Another structure of this formula, one from OQMD in space group P4/mmm too but with its atoms arranged differently, lies 44 meV per atom below the crystal."]}, "run_times": {"this_property": ["r²SCAN single point with band energies, 3 runs (4 atoms, 486 k-points): from 15 s (bands at 216 k-points) to 30 s (bands at 320 k-points) on 4 vCPUs (Intel Xeon), summing to 62 s.", "BoltzTraP2, band interpolation and Boltzmann transport, 2 runs (4 atoms): 7 s (3 bands, 98 irreducible k-points) and 8 s (4 bands, 216 irreducible k-points) on 4 vCPUs (AMD EPYC).", "Together these used 5.1 vCPU-minutes."]}}